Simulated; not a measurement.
{"formula": "K6PtAs2", "space_group": "R-3m", "property": "optical response and colour of a metal", "method": {"name": "r²SCAN+rVV10", "program": "dft", "known_error": "In our tests on 21 metals, its reflectance near 633 nm missed the measured one by 4 percentage points in the median, but by 19 to 28 in copper, TiN and AuAl₂, and in an earlier test by 38 in VN."}, "notes": ["The spectrum is that of independent particles, without local fields or spin–orbit coupling. The free electrons' damping isn't calculated, but taken as 0.1 eV. The transitions between bands are smeared by 0.1 eV, and their lifetimes, which would smooth peaks and dips, are left out.", "A reflectance is a flat surface's at normal incidence, and the colour is that of its mirror reflection in daylight. They and ε are means over polarisations. The film is free-standing and has that mean ε, and the sunlight is AM1.5G. The sphere is far smaller than the wavelength, and a value for a range is a mean over photon energy. The dip is the lowest clear local minimum from 390 to 750 nm, and its place is only rough."], "caution": "Some of these results are doubtful; see the notes after them.", "structure": {"cell": {"a": 5.64, "c": 30.318}, "sites": [["K", "6c", 0, 0, 0.1902], ["K", "6c", 0, 0, 0.3006], ["K", "6c", 0, 0, 0.411], ["Pt", "3a", 0, 0, 0], ["As", "6c", 0, 0, 0.0828]], "relaxed_in": "r²SCAN+rVV10", "starting_structure": "a calculated one from the Alexandria database"}, "values": {"unscreened_plasma_energy_of_free_electrons_eV": null, "polarisation_of_plasmon_and_onset": "none, as they are those of the mean ε", "lowest_plasmon_eV": null, "interband_onset_eV": 0.35, "reflectance_percent": {"450 nm": 35, "550 nm": 32, "633 nm": 24, "650 nm": 23}, "permittivity_at_633_nm": {"ε1": 7.2, "ε2": 3.6}, "dip_in_reflectance": {"wavelength_nm": 660, "reflectance_percent": 22}, "interband_ε2": {"0.5 eV": 1.2, "0.75 eV": 1.6, "1 eV": 3.0, "1.25 eV": 3.7, "1.5 eV": 7.9, "2 eV": 4.1, "3 eV": 5.1, "5 eV": 4.9}, "colour_CIELAB": {"L*": 62, "a*": -9, "b*": -4, "C*": 10}, "sunlight_absorbed_by_an_opaque_piece_percent": 72, "daylight_through_a_10_nm_film_percent": 51, "width_of_hyperbolic_range_eV": 0.25, "absorption_of_a_small_sphere_in_water_um2_per_um3": {"400 to 700 nm": 13, "700 to 1350 nm": 3.3}, "mean_interband_ε2_from_800_to_2500_nm": 3.4}, "ground_state": {"method": "r²SCAN+rVV10", "program": "dft", "energy_above_hull_meV_per_atom": 23, "magnetic_order": "none"}, "notes_on_the_results": {"notes": ["In this method it is a semimetal, whose few free carriers depend on how the Fermi level is smeared. Their plasma energy comes out about 0.3 eV (0.3 across c and 0.4 along c), which is too rough to count as a value, and the plasmon gets none either.", "Up to 8 eV, the mean ε₂ of the transitions between bands has local peaks of 8.1 at 1.6 eV, 8.1 at 2.3 eV, 8.1 at 3.6 eV and 4.7 at 5.1 eV. It first reaches 1 at 0.35 eV.", "At 633 nm, by axis, ε is 6.0 + 1.3i across c and 9.7 + 8.0i along c. Depending on the polarisation, it reflects 18% across c and 34% along c, a contrast of 16 points.", "Between 0.5 and 5 eV, a small sphere of it in water absorbs with its most prominent peak at 2.72 eV, where its cross-section for each volume is 52 μm² per μm³ and ε is −3.1 + 1.9i for the polarisation that absorbs most. The sphere's plasmon needs ε₁ near −3.5 and a small ε₂.", "From 2.51 eV to 2.76 eV the crystal is hyperbolic: ε₁ is negative for one polarisation and positive for another, and in both larger in size than ε₂. The loss matters least at 2.64 eV, where ε is 7.8 + 2.8i across c and −5.9 + 3.1i along c. Its lower end is set by the negative ε₁, and just beyond it ε is −10 + 11i along c. Its upper end is set by the negative ε₁, and just beyond it ε is −1.6 + 1.7i along c.", "The remaining notes are on the crystal's structure and ground state.", "The ground state's bands, in r²SCAN+rVV10, touch or overlap only slightly, and that functional can close a real gap."]}, "run_times": {"this_property": ["r²SCAN+rVV10 single point with independent-particle optics (9 atoms, 256 k-points, 132 bands, k·p interpolation between the k-points): 81 s on 4 vCPUs (Intel Xeon)."]}}